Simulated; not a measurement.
{"formula": "Na6InCl8", "space_group": "Fm-3m", "property": "band gap", "method": {"name": "HSE06, without phonons or spin–orbit coupling", "program": "dft", "known_error": "We have no test on such magnets, and in our tests on 44 magnetic insulators of 3d metals HSE06 missed the measured gap by 0.7 eV on average."}, "notes": ["Whether the gap is direct is judged in the zone of the magnetic cell, which is twice as large as the crystal's primitive cell and folds its bands.", "HSE06 with spin–orbit coupling isn't set up here for magnets.", "Spin–orbit coupling, which is left out, may change this gap.", "The remaining notes are on the crystal's structure and ground state.", "r²SCAN can choose the wrong magnetic order, or give one to a crystal that really has none."], "values": {"band_gap_eV": 0.87, "gap_type": "indirect", "least_direct_gap_eV": 1.18, "band_gap_with_spin_orbit_eV": null, "sizes_of_the_largest_moments_within_atomic_spheres_μB": {"In": 0.34}}, "structure": {"cell": {"a": 11.277}, "sites": [["Na", "24d", 0, 0.25, 0.25], ["In", "4a", 0, 0, 0], ["Cl", "8c", 0.25, 0.25, 0.25], ["Cl", "24e", 0.2447, 0, 0]], "relaxed_in": "r²SCAN", "starting_structure": "a calculated one from the Alexandria database"}, "ground_state": {"method": "r²SCAN", "program": "dft", "energy_above_hull_meV_per_atom": 54, "band_gap_eV": 0.32, "magnetic_order": "antiferromagnetic"}, "run_times": {"this_property": ["HSE06 single point with band energies (30 atoms, 18 k-points, bands at 5 k-points, spin-polarised): 78 s on 32 vCPUs (Intel Xeon)."]}}